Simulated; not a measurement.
{"formula": "Nd(ClO4)3", "space_group": "P6_3/m", "property": "surface energy and band edges", "of": {"face": "(1 1 -2 0)", "termination": "O, with 2 O at 0.86 Å, half a plane of Cl2O2 at 1.23 Å, 2 O at 1.98 Å, Cl at 2.10 Å, 2 O at 2.25 Å and Cl at 2.67 Å beneath it as cut"}, "method": {"name": "r²SCAN on a slab, with HSE06 for the band edges that are marked so", "program": "our DFT code", "known_error": "In our tests on ten faces, ionisation energies were on average 0.4 eV off in HSE06 and 0.8 in r²SCAN, and up to 1.1 and 1.7 too low (MgO), and seven faces' affinities 0.3 and 0.4 eV off on average, and up to 0.9 and 1.2; the surface energy is untested."}, "notes": ["The band edges are the crystal's own, and leave out the face's states in the gap.", "The cut isn't flat, but goes round some atoms.", "The cut breaks 4.2 Nd–O (2.52 Å) bonds per nm², for the two new faces together.", "The band edges leave out the 4f levels of Nd, which may really lie in the gap and set the ionisation energy or the affinity.", "The slab is bare and stoichiometric. A learned potential (PET-OMat) chose its cut and starting positions, from which r²SCAN relaxed it, with its middle held. A reconstruction may have been missed.", "The remaining notes are on the crystal's structure and ground state.", "Nd is calculated as trivalent, with its 4f electrons held in the core, so their moment and levels are left out. Its PAW file is pslibrary's, regenerated with an added f projector that was set by agreement with VASP.", "The gap in r²SCAN is usually too narrow, but the 4f levels that are left out, above all Pr's and Tb's, can really lie inside a wide gap, and make the real one narrower still."], "caution": "The crystal's structure or ground state is in some doubt; see the notes after the results.", "values": {"surface_energy_J_per_m2": 0.18, "ionisation_energy_eV": 9.3, "electron_affinity_eV": 3.54, "ionisation_energy_hse06_eV": 10.23, "electron_affinity_hse06_eV": 3.22, "gap_at_face_eV": 5.07, "filled_surface_states_above_valence_top_eV": 0.44, "empty_surface_states_below_conduction_bottom_eV": 0.26, "tensile_surface_stress_averaged_over_directions_N_per_m": 0.6, "outer_atoms_move_out_from_slab_middle_A": {"O": -0.06}}, "structure": {"cell": {"a": 9.337, "c": 5.843}, "sites": [["Nd", "2c", "1/3", "2/3", 0.25], ["Cl", "6h", 0.3858, 0.0935, 0.25], ["O", "6h", 0.0253, 0.469, 0.25], ["O", "6h", 0.2122, 0.0165, 0.25], ["O", "12i", 0.1992, 0.7447, 0.5495]], "relaxed_in": "r²SCAN", "starting_structure": "a measured one from the Crystallography Open Database", "slab": {"atoms": 160, "thickness_A": 23.3, "surface_cell": {"a": 5.84, "b": 16.17, "gamma": 90.0}}}, "ground_state": {"method": "r²SCAN", "program": "our DFT code", "energy_above_hull_meV_per_atom": 106, "magnetic_order_without_4f_moments": "none"}, "notes_on_the_results": {"notes": ["The remaining notes are on the crystal's structure and ground state.", "Learned potentials relaxed some other structures of this formula and put them higher, and DFT didn't calculate them, so one may still be lower."]}, "run_times": {"this_property": ["The learned potential PET-OMat, first guess at the structure, which DFT may not use (32 atoms): 10 s on 4 vCPUs (AMD EPYC).", "The learned potential PET-OMat, screening and relaxations of candidate slabs, 4 runs: from 4.5 min (at most 128 atoms, 1 face) to 13 min (at most 128 atoms, 11 faces) on 16 vCPUs, summing to 30 min.", "Our DFT code, r²SCAN relaxation in a fixed cell, 6 runs (cell with vacuum): from 17 s (64 atoms, 6 k-points, 7 steps) to 2.2 min (96 atoms, 4 k-points, 11 steps) on 16 vCPUs, summing to 5.8 min.", "Our DFT code, r²SCAN single point, 9 runs (cell with vacuum): from 9 s (64 atoms, 6 k-points) to 1.9 min (160 atoms, 6 k-points) on 16 vCPUs, summing to 7.0 min.", "Our DFT code, r²SCAN single point, 3 runs (32 atoms): from 21 s to 38 s (both of those: 36 k-points) on 4 vCPUs (Intel Xeon), summing to 89 s.", "Our DFT code, r²SCAN single point with band energies, 3 runs (cell with vacuum): from 74 s (96 atoms, 12 k-points, bands at 18 k-points) to 6.2 min (160 atoms, 6 k-points, bands at 14 k-points) on 16 vCPUs (Intel Xeon), summing to 12 min.", "Our DFT code, r²SCAN single point with band energies, 2 runs (32 atoms, bands at 1 k-point): 14 s (16 k-points) and 26 s (36 k-points) on 4 vCPUs (Intel Xeon).", "Our DFT code, HSE06 single point with band energies (32 atoms, 16 k-points, bands at 2 k-points): 54 s on 16 vCPUs (AMD EPYC).", "Our DFT code, HSE06 single point, 2 runs (cell with vacuum): 13 min (64 atoms, 6 k-points) and 50 min (96 atoms, 3 k-points) on 16 vCPUs (AMD EPYC).", "Our DFT code, HSE06 single point (96 atoms, 4 k-points, cell with vacuum): 4.6 h on 32 vCPUs (Intel Xeon).", "Together these used 179 vCPU-hours.", "These runs were for 3 cuts of its faces together."]}}